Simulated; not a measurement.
{"formula": "CuPSe3", "space_group": "C2/m", "property": "band gap", "method": {"name": "HSE06, without phonons or spin–orbit coupling", "program": "dft", "known_error": "We have no test on such magnets, and in our tests on 44 magnetic insulators of 3d metals HSE06 missed the measured gap by 0.7 eV on average."}, "notes": ["Whether the gap is direct is judged in the zone of the magnetic cell, which is twice as large as the crystal's primitive cell and folds its bands.", "The remaining notes are on the crystal's structure and ground state.", "r²SCAN+rVV10 can choose the wrong magnetic order, or give one to a crystal that really has none."], "caution": "The crystal's structure or ground state is in some doubt; see the notes after the results.", "structure": {"cell": {"a": 6.427, "b": 10.425, "c": 7.234, "beta": 112.26}, "sites": [["Cu", "4g", 0, 0.1757, 0], ["P", "4i", 0.4508, 0, 0.8359], ["Se", "4i", 0.2293, 0, 0.2186], ["Se", "8j", 0.2422, 0.3245, 0.258]], "relaxed_in": "r²SCAN+rVV10", "starting_structure": "a calculated one from the Alexandria database"}, "values": {"band_gap_eV": 0.9, "gap_type": "indirect", "least_direct_gap_eV": 1.02, "sizes_of_the_largest_moments_within_atomic_spheres_μB": {"Cu": 0.38}}, "ground_state": {"method": "r²SCAN+rVV10", "program": "dft", "energy_above_hull_meV_per_atom": 0, "band_gap_eV": 0.08, "magnetic_order": "antiferromagnetic"}, "notes_on_the_results": {"notes": ["The remaining notes are on the crystal's structure and ground state.", "Only some starts reach its moments, and DFT often gives such a metal moments that the real one lacks, so this one's may not be real."]}, "run_times": {"this_property": ["HSE06 single point with band energies, 3 runs (20 atoms, 24 k-points, spin-polarised): from 1.7 min (bands at 14 k-points) to 2.0 min (bands at 10 k-points) on 16 vCPUs (AMD EPYC), summing to 5.5 min.", "PBEsol+U single point (20 atoms, 9 k-points, spin-polarised): 11 s on 4 vCPUs (AMD EPYC).", "HSE06 single point (20 atoms, 24 k-points, spin-polarised): 70 s on 16 vCPUs (AMD EPYC).", "Together these used 1.8 vCPU-hours."]}}